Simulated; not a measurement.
{"series": "Ions by the loss of O from AlOClₙ, in the gas", "what_changes": "the number of Cl ligands, n", "about": "These values are gathered from the members' own records, and the series may have further members that aren't given here. A pair of members is compared in the methods that have both. The methods disagree on it if two put it in opposite orders, each by more than any stated margin, and it's otherwise too close to tell if one is within that margin. Signs are counted likewise. A percentage is null where the mean size is within the margin. Agreement between methods doesn't show that they're right.", "quantities": [{"quantity": "the threshold at 0 K of dissociative attachment, with the electron on what is lost, in eV", "methods_and_checks": ["A threshold is the least energy that an electron has to bring for the parts at rest, with no barrier or resonance calculated, and a negative one means that the step gives out energy. Single points in PySCF, in a triple-zeta basis with diffuse functions (quadruple zeta for CCSD(T)), on ωB97X-D3(BJ) structures, with a shared spin–orbit shift and, unless the value is vertical, zero-point energy. A member may never have been made. Each ion has the lowest form that any start reached. Other isomers weren't searched for, and may lie lower. Thresholds of attachment aren't checked against measurements."], "members": [{"member": "e⁻ + AlOCl → AlCl + O⁻", "ωB97M-V": 2.7, "PBE0-D3(BJ)": 2.78, "r²SCAN-D4": 3.06, "B2GP-PLYP-D3(BJ)": 3.0, "CCSD(T)": 2.95}, {"member": "e⁻ + AlOCl2 → AlCl2 + O⁻", "ωB97M-V": 3.17, "PBE0-D3(BJ)": 3.05, "r²SCAN-D4": 3.1, "B2GP-PLYP-D3(BJ)": 3.11, "CCSD(T)": 3.16}], "agreement": {"margin": 0.05, "all methods": {"on_each_member's_sign": {"agree": 2, "disagree": 0}, "on_each_pair's_order": {"agree": 0, "disagree": 0, "too_close_to_tell": 1}}, "PBE0-D3(BJ) against ωB97M-V": {"on_each_member's_sign": {"agree": 2, "disagree": 0}, "on_each_pair's_order": {"agree": 1, "disagree": 0}, "mean_difference": -0.02, "mean_absolute_difference_as_percent_of_the_mean_size": 3.4, "mean_absolute_difference_in_changes_between_members_as_percent_of_their_mean_size": 42.6}, "r²SCAN-D4 against ωB97M-V": {"on_each_member's_sign": {"agree": 2, "disagree": 0}, "on_each_pair's_order": {"agree": 0, "disagree": 0, "too_close_to_tell": 1}, "mean_difference": 0.145, "mean_absolute_difference_as_percent_of_the_mean_size": 7.3, "mean_absolute_difference_in_changes_between_members_as_percent_of_their_mean_size": 91.5}, "B2GP-PLYP-D3(BJ) against ωB97M-V": {"on_each_member's_sign": {"agree": 2, "disagree": 0}, "on_each_pair's_order": {"agree": 1, "disagree": 0}, "mean_difference": 0.12, "mean_absolute_difference_as_percent_of_the_mean_size": 6.1, "mean_absolute_difference_in_changes_between_members_as_percent_of_their_mean_size": 76.6}, "CCSD(T) against ωB97M-V": {"on_each_member's_sign": {"agree": 2, "disagree": 0}, "on_each_pair's_order": {"agree": 1, "disagree": 0}, "mean_difference": 0.12, "mean_absolute_difference_as_percent_of_the_mean_size": 4.4, "mean_absolute_difference_in_changes_between_members_as_percent_of_their_mean_size": 55.3}}}, {"quantity": "the threshold at 0 K of dissociative ionisation, in eV", "methods_and_checks": ["A threshold is the least energy that an electron has to bring for the parts at rest, with no barrier or resonance calculated, and a negative one means that the step gives out energy. Single points in PySCF, in a triple-zeta basis with diffuse functions (quadruple zeta for CCSD(T)), on ωB97X-D3(BJ) structures, with a shared spin–orbit shift and, unless the value is vertical, zero-point energy. A member may never have been made. Each ion has the lowest form that any start reached. Other isomers weren't searched for, and may lie lower. The check that follows covers only the members that are marked as within it. On 16 measured thresholds of dissociative ionisation (of halomethanes, three hydrides and three carbonyls), ωB97M-V is off by a mean of 0.25 eV (2.1%), which passes the limit of 3% that was set beforehand, as do its trends."], "members": [{"member": "e⁻ + AlOCl → AlCl⁺ + O + 2 e⁻", "ωB97M-V": 13.46, "PBE0-D3(BJ)": 13.28, "r²SCAN-D4": 13.52, "B2GP-PLYP-D3(BJ)": 13.51, "CCSD(T)": 13.59}, {"member": "e⁻ + AlOCl2 → AlCl2⁺ + O + 2 e⁻", "ωB97M-V": 12.38, "PBE0-D3(BJ)": 12.35, "r²SCAN-D4": 12.55, "B2GP-PLYP-D3(BJ)": 12.3, "CCSD(T)": 12.38}], "agreement": {"margin": 0.05, "all methods": {"on_each_member's_sign": {"agree": 2, "disagree": 0}, "on_each_pair's_order": {"agree": 1, "disagree": 0}}, "PBE0-D3(BJ) against ωB97M-V": {"on_each_member's_sign": {"agree": 2, "disagree": 0}, "on_each_pair's_order": {"agree": 1, "disagree": 0}, "mean_difference": -0.105, "mean_absolute_difference_as_percent_of_the_mean_size": 0.8, "mean_absolute_difference_in_changes_between_members_as_percent_of_their_mean_size": 13.9}, "r²SCAN-D4 against ωB97M-V": {"on_each_member's_sign": {"agree": 2, "disagree": 0}, "on_each_pair's_order": {"agree": 1, "disagree": 0}, "mean_difference": 0.115, "mean_absolute_difference_as_percent_of_the_mean_size": 0.9, "mean_absolute_difference_in_changes_between_members_as_percent_of_their_mean_size": 10.2}, "B2GP-PLYP-D3(BJ) against ωB97M-V": {"on_each_member's_sign": {"agree": 2, "disagree": 0}, "on_each_pair's_order": {"agree": 1, "disagree": 0}, "mean_difference": -0.015, "mean_absolute_difference_as_percent_of_the_mean_size": 0.5, "mean_absolute_difference_in_changes_between_members_as_percent_of_their_mean_size": 12.0}, "CCSD(T) against ωB97M-V": {"on_each_member's_sign": {"agree": 2, "disagree": 0}, "on_each_pair's_order": {"agree": 1, "disagree": 0}, "mean_difference": 0.065, "mean_absolute_difference_as_percent_of_the_mean_size": 0.5, "mean_absolute_difference_in_changes_between_members_as_percent_of_their_mean_size": 12.0}}}, {"quantity": "the threshold at 0 K of dissociative attachment, with the electron on what remains, in eV", "methods_and_checks": ["A threshold is the least energy that an electron has to bring for the parts at rest, with no barrier or resonance calculated, and a negative one means that the step gives out energy. Single points in PySCF, in a triple-zeta basis with diffuse functions (quadruple zeta for CCSD(T)), on ωB97X-D3(BJ) structures, with a shared spin–orbit shift and, unless the value is vertical, zero-point energy. A member may never have been made. Each ion has the lowest form that any start reached. Other isomers weren't searched for, and may lie lower. Thresholds of attachment aren't checked against measurements."], "members": [{"member": "e⁻ + AlOCl → AlCl⁻ + O", "ωB97M-V": 4.16, "PBE0-D3(BJ)": 3.87, "r²SCAN-D4": 4.23, "B2GP-PLYP-D3(BJ)": 4.28, "CCSD(T)": 4.2}, {"member": "e⁻ + AlOCl2 → AlCl2⁻ + O", "ωB97M-V": 2.22, "PBE0-D3(BJ)": 2.19, "r²SCAN-D4": 2.5, "B2GP-PLYP-D3(BJ)": 2.24, "CCSD(T)": 2.21}], "agreement": {"margin": 0.05, "all methods": {"on_each_member's_sign": {"agree": 2, "disagree": 0}, "on_each_pair's_order": {"agree": 1, "disagree": 0}}, "PBE0-D3(BJ) against ωB97M-V": {"on_each_member's_sign": {"agree": 2, "disagree": 0}, "on_each_pair's_order": {"agree": 1, "disagree": 0}, "mean_difference": -0.16, "mean_absolute_difference_as_percent_of_the_mean_size": 5.0, "mean_absolute_difference_in_changes_between_members_as_percent_of_their_mean_size": 13.4}, "r²SCAN-D4 against ωB97M-V": {"on_each_member's_sign": {"agree": 2, "disagree": 0}, "on_each_pair's_order": {"agree": 1, "disagree": 0}, "mean_difference": 0.175, "mean_absolute_difference_as_percent_of_the_mean_size": 5.5, "mean_absolute_difference_in_changes_between_members_as_percent_of_their_mean_size": 10.8}, "B2GP-PLYP-D3(BJ) against ωB97M-V": {"on_each_member's_sign": {"agree": 2, "disagree": 0}, "on_each_pair's_order": {"agree": 1, "disagree": 0}, "mean_difference": 0.07, "mean_absolute_difference_as_percent_of_the_mean_size": 2.2, "mean_absolute_difference_in_changes_between_members_as_percent_of_their_mean_size": 5.2}, "CCSD(T) against ωB97M-V": {"on_each_member's_sign": {"agree": 2, "disagree": 0}, "on_each_pair's_order": {"agree": 1, "disagree": 0}, "mean_difference": 0.015, "mean_absolute_difference_as_percent_of_the_mean_size": 0.8, "mean_absolute_difference_in_changes_between_members_as_percent_of_their_mean_size": 2.6}}}]}